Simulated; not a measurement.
{"formula": "C28H37N3O9", "space_group": "P1", "property": "effective masses", "method": {"name": "r²SCAN+rVV10 without spin–orbit coupling or phonons, as the bare bands' conductivity masses, averaged over each edge's carriers at 300 K", "program": "The DFT code and BoltzTraP2 26.3.1"}, "notes": ["A carrier's mass is the harmonic mean over directions.", "The distance to the next band is the least at one k-point, among the states within 0.1 eV of the edge.", "A density-of-states mass gives the effective density of states at 300 K, and can lie under the conductivity mass where a band isn't parabolic.", "Values are capped at 50 mₑ. A heavier mass is only rough, and the interpolation's noise can make it far too light.", "Coordinates of k are in the reciprocal axes of the conventional cell.", "The remaining notes are on the crystal's structure and ground state.", "In a crystal of molecules, the gap in r²SCAN+rVV10 was typically 35 to 45% narrower than by G₀W₀ in our tests."], "values": {"electron_mass_mₑ": 8.6, "electron_masses_by_direction_mₑ": {"along b": 3.1, "along a": 34, "normal to the ab plane": "over 50"}, "electron_density_of_states_mass_mₑ": 8.1, "effective_density_of_conduction_states_at_300_K_per_cm3": 5.8e+20, "conduction_bottom_at": "Γ", "distance_to_the_next_conduction_band_eV": 0.36, "hole_mass_mₑ": 48, "hole_masses_by_direction_mₑ": {"along a": 18, "along b": "over 50", "normal to the ab plane": "over 50"}, "hole_density_of_states_mass_mₑ": 14, "effective_density_of_valence_states_at_300_K_per_cm3": 1.4e+21, "valence_top_at": "zone-boundary point k = (0, 0.5, 0.5)", "distance_to_the_next_valence_band_eV": 0.81}, "structure": {"cell": {"a": 7.338, "b": 7.738, "c": 11.845, "alpha": 78.87, "beta": 74.18, "gamma": 89.33}, "sites": [["C", "1a", 0, 0, 0], ["C", "1a", 0.0033, 0.3502, 0.3271], ["C", "1a", 0.1231, 0.0067, 0.3334], ["C", "1a", 0.1399, 0.2725, 0.6866], ["C", "1a", 0.1345, 0.3065, 0.2279], ["C", "1a", 0.1737, 0.4309, 0.6057], ["C", "1a", 0.2021, 0.1357, 0.2298], ["C", "1a", 0.2304, 0.1222, 0.6559], ["C", "1a", 0.2989, 0.4392, 0.4923], ["C", "1a", 0.3549, 0.1241, 0.5437], ["C", "1a", 0.3902, 0.2859, 0.4592], ["C", "1a", 0.4219, 0.3801, 0.8478], ["C", "1a", 0.4441, 0.9546, 0.52], ["C", "1a", 0.4602, 0.9543, 0.1384], ["C", "1a", 0.4878, 0.8582, 0.0313], ["C", "1a", 0.5127, 0.3055, 0.3368], ["C", "1a", 0.5817, 0.4079, 0.7328], ["C", "1a", 0.6305, 0.878, 0.7718], ["C", "1a", 0.6641, -0.0019, 0.1431], ["C", "1a", 0.6881, 0.1698, 0.1815], ["C", "1a", 0.7046, 0.8418, 0.9795], ["C", "1a", 0.7753, 0.8493, 0.842], ["C", "1a", 0.7885, 0.0005, 0.0137], ["C", "1a", 0.8238, 0.5871, 0.4324], ["C", "1a", 0.8583, 0.5853, 0.9375], ["C", "1a", 0.9318, 0.2217, 0.4307], ["C", "1a", 0.9468, 0.5353, 0.3217], ["C", "1a", 0.9919, 0.0508, 0.4311], ["H", "1a", 0.0372, 0.8994, 0.0671], ["H", "1a", 0.0506, 0.1281, 0.0076], ["H", "1a", 0.0444, 0.2672, 0.775], ["H", "1a", 0.0768, 0.9751, 0.9121], ["H", "1a", 0.108, 0.55, 0.6292], ["H", "1a", 0.1652, 0.8715, 0.339], ["H", "1a", 0.1854, 0.4066, 0.1476], ["H", "1a", 0.2055, -0.0012, 0.7205], ["H", "1a", 0.2448, 0.701, 0.093], ["H", "1a", 0.3021, 0.4613, 0.8371], ["H", "1a", 0.3678, 0.2425, 0.8705], ["H", "1a", 0.3916, 0.2084, 0.0662], ["H", "1a", 0.3976, 0.9057, 0.4516], ["H", "1a", 0.3972, 0.8602, 0.2206], ["H", "1a", 0.4297, 0.5814, 0.3453], ["H", "1a", 0.4056, 0.8543, 0.602], ["H", "1a", 0.427, 0.6074, 0.1254], ["H", "1a", 0.4377, 0.527, 0.9682], ["H", "1a", 0.4368, 0.9452, 0.9634], ["H", "1a", 0.5332, 0.3663, 0.6624], ["H", "1a", 0.5091, 0.7845, 0.8105], ["H", "1a", 0.5982, -0.0297, 0.4871], ["H", "1a", 0.5815, 1.0122, 0.7682], ["H", "1a", 0.6301, 0.5461, 0.7031], ["H", "1a", 0.6485, 0.2812, 0.1228], ["H", "1a", 0.7022, 0.3305, 0.7463], ["H", "1a", 0.6909, 0.5081, 0.4658], ["H", "1a", 0.6964, 0.8621, 0.6803], ["H", "1a", 0.7529, 0.62, 0.1113], ["H", "1a", 0.7927, 0.7257, 0.4137], ["H", "1a", 0.7942, 0.2552, 0.9426], ["H", "1a", 0.834, 0.1928, 0.1828], ["H", "1a", 0.8343, 0.8335, 0.2156], ["H", "1a", 0.8329, 0.2536, 0.5094], ["H", "1a", 0.8951, 0.5613, 0.5035], ["H", "1a", 0.8885, 0.951, 0.8027], ["H", "1a", 0.9383, -0.0512, 0.5102], ["O", "1a", 0.0023, 0.646, 0.2284], ["O", "1a", 0.3272, 0.5962, 0.417], ["O", "1a", 0.4835, 0.414, 0.946], ["O", "1a", 0.5677, 0.1565, 0.3018], ["O", "1a", 0.5612, 0.451, 0.269], ["O", "1a", 0.6997, 0.8504, 0.225], ["O", "1a", 0.7398, 0.1445, 0.9351], ["O", "1a", 0.8623, 0.6816, 0.8291], ["O", "1a", 0.9273, 0.4406, 0.9496], ["N", "1a", 0.337, 0.1005, 0.1317], ["N", "1a", 0.3862, 0.6882, 0.0586], ["N", "1a", 0.7739, 0.6738, 0.0236]], "relaxed_in": "r²SCAN+rVV10", "starting_structure": "a measured one from the Crystallography Open Database"}, "ground_state": {"method": "r²SCAN+rVV10", "program": "dft", "energy_above_hull_meV_per_atom": 162, "magnetic_order": "none"}, "notes_on_the_results": {"notes": ["Electrons, whose edge lies at Γ: 3.13 mₑ along b, 33.8 along a and 4800 normal to the ab plane, with a harmonic mean of 8.58. Their density-of-states mass, with all bands and valleys, is 8.08 mₑ. At the edge's own wavevector, the next band lies 0.48 eV higher. Among the states within 0.1 eV of the edge, that vertical distance falls to about 0.36 eV.", "Holes, whose edge lies at the zone-boundary point k = (0, 0.5, 0.5): 17.6 mₑ along a, 170 along b and 3200 normal to the ab plane, with a harmonic mean of 47.6. Their density-of-states mass, with all bands and valleys, is 14.3 mₑ. At the edge's own wavevector, the next band lies 0.85 eV lower. Among the states within 0.1 eV of the edge, that vertical distance falls to about 0.81 eV.", "The remaining notes are on the crystal's structure and ground state.", "Its volume ends 7% smaller than in the measured structure from which it began. The calculation leaves out thermal and zero-point expansion."], "on_the_method": {"known_error": "We have no test on crystals of molecules or on bands as narrow as its electrons' and holes', whose masses depend strongly on the functional, and whose real carriers often hop as small polarons."}}, "run_times": {"this_property": ["r²SCAN+rVV10 single point with band energies, 4 runs (77 atoms, 18 k-points): from 49 s (bands at 50 k-points) to 2.9 min (bands at 320 k-points) on 16 vCPUs (Intel Xeon), summing to 8.8 min.", "BoltzTraP2, band interpolation and Boltzmann transport (77 atoms, 3 bands, 286 irreducible k-points): 2 s on 4 vCPUs (AMD EPYC).", "Together these used 2.4 vCPU-hours."]}}